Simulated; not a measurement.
{"formula": "Sr2PdTiO6", "space_group": "P2_1/c", "property": "band gap", "method": {"name": "HSE06, without phonons or spin–orbit coupling, but for the values that name the coupling", "program": "dft", "known_error": "We have no test on such crystals, and in our tests on nine compounds of Pd, Pt or Ir without moments, none an oxide, fluoride or chloride, HSE06 missed the measured gap by 0.3 eV on average, either way."}, "notes": ["Coordinates of k are in the reciprocal axes of the conventional cell."], "values": {"band_gap_eV": 2.36, "gap_type": "direct", "valence_top_at": "Γ", "conduction_bottom_at": "Γ", "least_direct_gap_eV": 2.36, "band_gap_with_spin_orbit_eV": 2.32}, "structure": {"cell": {"a": 5.558, "b": 5.52, "c": 9.586, "beta": 125.44}, "sites": [["Sr", "4e", 0.248, 0.0088, 0.7497], ["Pd", "2a", 0, 0, 0], ["Ti", "2d", 0.5, 0, 0.5], ["O", "4e", 0.2159, 0.2329, 0.4773], ["O", "4e", 0.2442, 0.7381, 0.477], ["O", "4e", 0.2969, 0.0015, 0.2529]], "relaxed_in": "r²SCAN", "starting_structure": "a guess, made by putting other elements into another crystal's structure, and relaxing or resizing it with learned potentials"}, "ground_state": {"method": "r²SCAN", "program": "dft", "energy_above_hull_meV_per_atom": 4, "band_gap_eV": 1.11, "magnetic_order": "none"}, "notes_on_the_results": {"notes": ["The valence bands are as high at the zone-boundary point k = (0.5, 0.5, −0.5), to within 0.01 eV.", "The gap with spin–orbit coupling is HSE06's, less the 0.04 eV that the coupling takes from the gap in r²SCAN on this structure."]}, "run_times": {"this_property": ["HSE06 single point with band energies (20 atoms, 64 k-points, bands at 2 k-points): 37 s on 16 vCPUs (AMD EPYC).", "r²SCAN+SOC single point with band energies (20 atoms, 36 k-points, with a search for the band edges over many further k-points): 14 s on 16 vCPUs (AMD EPYC).", "Together these used 14 vCPU-minutes.", "Of these, the runs added for a study of the band edges with spin–orbit coupling (methods run: r²SCAN+SOC) used 3.7 vCPU-minutes.", "A calculation may also rest on runs that weren't added for it."]}}